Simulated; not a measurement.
{"material": "ScB₁₂ on GaN(10-10)", "family": "contacts to nitride semiconductors", "design": {"semiconductor": "GaN", "face": "(10-10)", "contact": "ScB12"}, "name": "ScB₁₂ on GaN(10-10)", "semiconductor": "GaN", "semiconductor_face": "(10-10)", "contact": "ScB12", "contact_structure": "relaxed from COD 1511397", "contact_space_group": "Fm-3m", "spin": "none, so any magnetic order is left out", "terminating_element": null, "segregated_element": null, "method": "Periodic cells of alternating semiconductor and contact, each with two interfaces and its own orientation of the contact, which takes the strain. The learned potential PET-MAD chose each cell's endings and arrangement. Our DFT code then relaxed all but the semiconductor's middle in r²SCAN (PAW, 480 eV). A barrier joins r²SCAN's Fermi level to the bulk's HSE06 band edges through the electrostatic potential in that middle, with spin–orbit coupling in the valence edge. It and the interface energy are means of the cell's two interfaces. The interface energy is against the bulk semiconductor and the strained contact, whose strain energy is the learned potential's, at the chemical potentials given, which are in the middle of any range that is left free, and against the pure element for any added atoms. That with no reservoir has each cell at the potentials that favour it least, of those that the two crystals allow. A relaxation has settled once its forces are under 0.12 eV/Å and the next step promises under 0.03 eV, or once they are under 0.35 eV/Å and two steps have gained under 0.03 eV.", "check_against_measurements": {"summary": "This method failed its comparison with measurements on such contacts. Against published electron barriers of 13 contacts on GaN and AlN, it was 1.16 eV off (root mean square), though studies of n-type and p-type layers differ by more than that among themselves. Within one study, the difference between two contacts was 1.00 eV off, which is worse than the 0.42 eV of predicting none. AlGaN₂, BN, most compounds and interface energies are unchecked. That comparison came before the search was made to favour stoichiometric faces, and a rerun of most of its cases was still worse than predicting none. The calculated gaps of GaN and AlN are 3.15 and 5.61 eV, against a measured 3.43 (Liu et al., MRS Proceedings) and 6.02 (Physical Review B 82, 075208, 2010). So these values are this method's, and aren't known to be a real contact's.", "properties": {}}, "notes": ["with one cell, the barrier is that of the arrangement found, and another search could give a different one", "every interface is clean and at 0 K; the search lets the outer 3 to 4 Å of each crystal mix, which for a reactive metal can take up most or all of the contact, as that may be only 11 Å thick", "the search is short and can miss the lowest arrangement, and the barriers have no image lowering or band bending", "the k-mesh is shifted to leave out the zone's centre, so states at a band's very edge aren't sampled; a negative barrier means that the Fermi level lies in the band, and its size is rough", "VASP supplied the band edges' small steps from the k-mesh to the true extrema, and the spin–orbit shift", "in choosing the cells, any more or less N than a stoichiometric face has was priced at whichever end of the semiconductor's range of chemical potentials favours it least"], "electron_barrier_eV": 0.62, "hole_barrier_eV": 2.53, "hse06_band_gap_eV": 3.15, "interface_energy_J_per_m2": 1.78, "interface_energy_with_no_reservoir_J_per_m2": 2.58, "values_are": "means over the cells", "cells_without_a_result": 0, "barrier_standard_error_eV": 0.27, "barrier_standard_error_is": "from the 0.27 eV by which such a contact's cells usually scatter", "chemical_potentials_against_the_elements_eV": {"Ga": -0.65, "N": -0.65, "Sc": -1.49, "B": -0.12}, "cells": [{"contact_face": "(111)", "contact_strains_percent": [5.5, -0.7], "area_angstrom2": 49.7, "formula": "B80Ga45N45Sc10", "electron_barrier_eV": 0.62, "hole_barrier_eV": 2.53, "interface_energy_J_per_m2": 1.78, "rough_electron_barriers_at_the_semiconductors_upper_and_lower_faces_from_the_field_in_its_middle_eV": [0.69, 0.55], "k_mesh": [6, 4, 1], "largest_force_eV_per_angstrom": 0.091, "relaxation_settled": true, "thickest_mixed_layer_angstrom": 0.0, "contact_atoms": 90, "contact_atoms_over_3.6_angstrom_from_the_semiconductors": 64, "structure_from_the_learned_potential": {"lattice_angstrom": [[0.0, 5.194, 0.0], [-9.565, 0.0, 0.0], [-1.286, 1.772, 36.086]], "species": ["B", "B", "B", "B", "B", "B", "B", "B", "B", "B", "B", "B", "B", "B", "B", "B", "B", "B", "Sc", "Sc", "B", "B", "B", "B", "B", "B", "Sc", "N", "N", "Ga", "N", "Ga", "Ga", "Ga", "Ga", "Ga", "N", "N", "N", "N", "N", "N", "Ga", "Ga", "Ga", "Ga", "N", "Ga", "N", "Ga", "N", "Ga", "N", "Ga", "N", "Ga", "N", "Ga", "N", "Ga", "N", "Ga", "N", "Ga", "N", "Ga", "N", "Ga", "N", "Ga", "N", "Ga", "N", "Ga", "N", "Ga", "N", "Ga", "N", "Ga", "N", "Ga", "N", "Ga", "N", "Ga", "N", "Ga", "N", "Ga", "N", "Ga", "N", "Ga", "Ga", "Ga", "N", "N", "N", "Ga", "N", "N", "Ga", "N", "Ga", "N", "Ga", "Ga", "N", "Ga", "N", "N", "Ga", "N", "Ga", "N", "Ga", "B", "B", "B", "Sc", "B", "Sc", "B", "Sc", "B", "B", "B", "B", "B", "B", "B", "B", "B", "B", "B", "B", "B", "B", "B", "B", "B", "B", "B", "B", "B", "Sc", "Sc", "B", "B", "B", "B", "B", "B", "B", "B", "B", "B", "B", "B", "B", "B", "B", "B", "B", "B", "B", "B", "B", "B", "B", "B", "Sc", "Sc", "B", "B", "B", "B", "B", "B"], "cartesian_positions_angstrom": [[-9.508, 2.117, -13.492], [-4.692, 4.691, -13.564], [-1.481, 2.961, -13.506], [-6.251, 0.33, -13.485], [-7.919, 3.051, -13.507], [-7.902, 4.753, -13.47], [-3.13, 0.528, -13.422], [-3.158, 2.238, -13.391], [-4.804, 2.935, -13.417], [-0.006, 0.336, -13.419], [-6.342, 2.093, -13.403], [-1.563, 4.723, -13.344], [-4.094, 3.723, -12.043], [-7.188, 0.468, -11.991], [-2.336, 3.174, -11.991], [-9.053, 1.161, -11.99], [-7.502, 2.272, -12.001], [-2.707, 4.924, -11.937], [-9.412, 3.865, -11.634], [-4.79, 1.227, -11.563], [-5.221, 3.627, -10.752], [-6.941, 3.229, -10.683], [-1.855, 2.324, -10.537], [-0.692, 0.909, -10.53], [-6.39, 4.899, -10.505], [-2.526, 0.616, -10.423], [-8.046, 1.221, -9.892], [-0.166, 5.218, -9.424], [-3.107, 5.244, -9.275], [-3.387, 3.305, -9.296], [-6.235, 0.522, -9.199], [-0.651, 3.296, -9.15], [-5.894, 2.495, -9.037], [-6.311, 5.116, -7.373], [-3.175, 5.248, -7.36], [-0.036, 5.206, -7.348], [-0.044, 3.232, -7.347], [-3.218, 3.258, -7.297], [-6.324, 3.178, -7.308], [-7.961, 0.623, -6.538], [-1.584, 0.663, -6.44], [-4.774, 0.633, -6.431], [-7.971, 2.579, -6.47], [-1.639, 2.602, -6.408], [-4.74, 2.579, -6.354], [-4.778, -0.004, -4.578], [-4.783, 3.245, -4.563], [-1.596, 0.001, -4.58], [-1.595, 3.244, -4.594], [-7.971, -0.001, -4.608], [-7.975, 3.23, -4.643], [-6.377, 2.599, -3.682], [-6.377, 0.642, -3.682], [-3.188, 2.599, -3.682], [-3.188, 0.642, -3.682], [0.0, 2.599, -3.682], [0.0, 0.642, -3.682], [-3.188, 0.002, -1.841], [-3.188, 3.239, -1.841], [0.0, 0.002, -1.841], [0.0, 3.239, -1.841], [-6.377, 0.002, -1.841], [-6.377, 3.239, -1.841], [-4.783, 2.599, -0.92], [-4.783, 0.642, -0.92], [-1.594, 2.599, -0.92], [-1.594, 0.642, -0.92], [-7.971, 2.599, -0.92], [-7.971, 0.642, -0.92], [-1.594, 0.002, 0.92], [-1.594, 3.239, 0.92], [-7.971, 0.002, 0.92], [-7.971, 3.239, 0.92], [-4.783, 0.002, 0.92], [-4.783, 3.239, 0.92], [-3.188, 2.599, 1.841], [-3.188, 0.642, 1.841], [0.0, 2.599, 1.841], [0.0, 0.642, 1.841], [-6.377, 2.599, 1.841], [-6.377, 0.642, 1.841], [0.0, 0.002, 3.682], [0.0, 3.239, 3.682], [-6.377, 0.002, 3.682], [-6.377, 3.239, 3.682], [-3.188, 0.002, 3.682], [-3.188, 3.239, 3.682], [-1.592, 2.601, 4.601], [-1.593, 0.642, 4.614], [-7.98, 2.598, 4.588], [-7.972, 0.642, 4.607], [-4.778, 2.597, 4.577], [-4.78, 0.644, 4.595], [-4.769, 5.191, 6.415], [-7.985, 5.194, 6.435], [-1.581, 5.197, 6.444], [-4.766, 3.241, 6.422], [-8.003, 3.239, 6.439], [-1.593, 3.239, 6.462], [-6.382, 2.597, 7.268], [-6.362, 0.653, 7.323], [-3.191, 0.64, 7.365], [-3.187, 2.593, 7.351], [-9.56, 0.638, 7.396], [-0.013, 2.597, 7.402], [-6.407, 3.265, 9.068], [-6.383, 5.218, 9.127], [-3.109, 5.203, 9.178], [-3.189, 3.234, 9.215], [-0.016, 5.21, 9.244], [-0.041, 3.243, 9.292], [-7.927, 0.631, 10.1], [-4.846, 2.882, 10.095], [-1.598, 0.665, 10.144], [-7.917, 2.69, 10.17], [-4.731, 0.426, 10.205], [-1.653, 2.618, 10.235], [-7.801, 0.12, 11.501], [-4.775, 4.812, 11.537], [-4.898, 1.318, 11.563], [-1.873, 0.407, 12.227], [-6.276, 0.429, 12.425], [-6.207, 3.089, 12.453], [-2.265, 3.007, 12.476], [-9.402, 3.056, 12.517], [-3.741, 3.991, 12.679], [-3.808, 2.151, 12.696], [-8.905, 0.198, 12.751], [-1.563, 2.102, 13.948], [-9.524, 1.259, 14.0], [-6.235, 4.774, 14.082], [-3.203, 4.847, 14.163], [-4.714, 3.924, 14.204], [-0.042, 4.739, 14.15], [-3.174, 1.348, 14.191], [-7.904, 2.195, 14.188], [-6.298, 1.338, 14.107], [-7.909, 3.95, 14.203], [-1.604, 3.838, 14.245], [-4.763, 2.166, 14.215], [-7.252, 4.824, 15.568], [-2.321, 2.381, 15.505], [-8.929, 0.391, 15.567], [-4.12, 2.964, 15.608], [-7.38, 1.379, 15.616], [-2.735, 4.068, 15.644], [-4.843, 0.447, 16.149], [-9.194, 3.004, 16.352], [-6.656, 3.98, 16.918], [-1.756, 1.46, 16.872], [-5.144, 3.031, 16.977], [-0.355, 0.338, 16.964], [-6.804, 2.223, 16.984], [-2.188, 4.958, 17.013], [-7.722, 3.837, 18.343], [-2.961, 1.14, 18.147], [-4.501, 2.011, 18.252], [-9.27, 4.664, 18.341], [-6.117, 4.794, 18.357], [-1.354, 2.199, 18.388], [-6.147, 1.309, 18.415], [-1.316, 3.906, 18.329], [-7.776, 2.063, 18.448], [-2.96, 4.615, 18.549], [-4.516, 3.733, 18.619], [-9.323, 1.233, 18.457], [-5.315, 2.353, 19.766], [-0.71, 4.825, 19.785], [-7.148, 2.943, 19.831], [-2.369, 0.473, 19.82], [-5.722, 4.056, 19.874], [-0.858, 1.392, 19.85], [-2.733, 3.035, 20.598], [-7.797, 0.388, 20.504], [-4.797, 1.505, 21.164], [-0.152, 3.969, 21.145], [-3.387, 0.429, 21.204], [-8.195, 2.96, 21.203], [-5.155, 4.968, 21.227], [-0.295, 2.226, 21.208]]}, "structure_relaxed_in_r2scan": {"lattice_angstrom": [[0.0, 5.194, 0.0], [-9.565, 0.0, 0.0], [-1.21, 1.76, 36.117]], "species": ["B", "B", "B", "B", "B", "B", "B", "B", "B", "B", "B", "B", "B", "B", "B", "B", "B", "B", "Sc", "Sc", "B", "B", "B", "B", "B", "B", "Sc", "N", "N", "Ga", "N", "Ga", "Ga", "Ga", "Ga", "Ga", "N", "N", "N", "N", "N", "N", "Ga", "Ga", "Ga", "Ga", "N", "Ga", "N", "Ga", "N", "Ga", "N", "Ga", "N", "Ga", "N", "Ga", "N", "Ga", "N", "Ga", "N", "Ga", "N", "Ga", "N", "Ga", "N", "Ga", "N", "Ga", "N", "Ga", "N", "Ga", "N", "Ga", "N", "Ga", "N", "Ga", "N", "Ga", "N", "Ga", "N", "Ga", "N", "Ga", "N", "Ga", "N", "Ga", "Ga", "Ga", "N", "N", "N", "Ga", "N", "N", "Ga", "N", "Ga", "N", "Ga", "Ga", "N", "Ga", "N", "N", "Ga", "N", "Ga", "N", "Ga", "B", "B", "B", "Sc", "B", "Sc", "B", "Sc", "B", "B", "B", "B", "B", "B", "B", "B", "B", "B", "B", "B", "B", "B", "B", "B", "B", "B", "B", "B", "B", "Sc", "Sc", "B", "B", "B", "B", "B", "B", "B", "B", "B", "B", "B", "B", "B", "B", "B", "B", "B", "B", "B", "B", "B", "B", "B", "B", "Sc", "Sc", "B", "B", "B", "B", "B", "B"], "cartesian_positions_angstrom": [[-9.505, 2.112, -13.529], [-4.713, 4.741, -13.527], [-1.49, 2.949, -13.514], [-6.27, 0.372, -13.483], [-7.92, 3.093, -13.521], [-7.922, 4.786, -13.488], [-3.168, 0.506, -13.437], [-3.169, 2.212, -13.4], [-4.802, 2.968, -13.457], [-0.027, 0.334, -13.426], [-6.343, 2.126, -13.413], [-1.572, 4.715, -13.375], [-4.11, 3.767, -12.056], [-7.243, 0.491, -11.986], [-2.372, 3.138, -11.992], [-9.069, 1.171, -12.005], [-7.513, 2.302, -12.024], [-2.67, 4.903, -11.94], [-9.456, 3.896, -11.644], [-4.768, 1.27, -11.566], [-5.29, 3.696, -10.864], [-6.963, 3.239, -10.688], [-1.903, 2.321, -10.542], [-0.715, 0.922, -10.535], [-6.444, 4.944, -10.555], [-2.516, 0.576, -10.442], [-8.073, 1.28, -9.904], [-0.163, 5.268, -9.395], [-3.109, 5.206, -9.278], [-3.408, 3.268, -9.258], [-6.286, 0.54, -9.219], [-0.643, 3.314, -9.158], [-5.873, 2.522, -9.065], [-6.319, 5.128, -7.4], [-3.169, 5.252, -7.376], [-0.034, 5.226, -7.364], [-0.042, 3.246, -7.341], [-3.206, 3.272, -7.252], [-6.326, 3.194, -7.299], [-7.96, 0.629, -6.517], [-1.583, 0.672, -6.425], [-4.776, 0.642, -6.438], [-7.967, 2.588, -6.481], [-1.63, 2.609, -6.401], [-4.75, 2.588, -6.36], [-4.779, -0.002, -4.6], [-4.784, 3.245, -4.549], [-1.596, 0.003, -4.591], [-1.592, 3.248, -4.573], [-7.972, 0.001, -4.624], [-7.976, 3.232, -4.632], [-6.377, 2.599, -3.682], [-6.377, 0.642, -3.682], [-3.188, 2.599, -3.682], [-3.188, 0.642, -3.682], [0.0, 2.599, -3.682], [0.0, 0.642, -3.682], [-3.188, 0.002, -1.841], [-3.188, 3.239, -1.841], [0.0, 0.002, -1.841], [0.0, 3.239, -1.841], [-6.377, 0.002, -1.841], [-6.377, 3.239, -1.841], [-4.783, 2.599, -0.92], [-4.783, 0.642, -0.92], [-1.594, 2.599, -0.92], [-1.594, 0.642, -0.92], [-7.971, 2.599, -0.92], [-7.971, 0.642, -0.92], [-1.594, 0.002, 0.92], [-1.594, 3.239, 0.92], [-7.971, 0.002, 0.92], [-7.971, 3.239, 0.92], [-4.783, 0.002, 0.92], [-4.783, 3.239, 0.92], [-3.188, 2.599, 1.841], [-3.188, 0.642, 1.841], [0.0, 2.599, 1.841], [0.0, 0.642, 1.841], [-6.377, 2.599, 1.841], [-6.377, 0.642, 1.841], [0.0, 0.002, 3.682], [0.0, 3.239, 3.682], [-6.377, 0.002, 3.682], [-6.377, 3.239, 3.682], [-3.188, 0.002, 3.682], [-3.188, 3.239, 3.682], [-1.594, 2.599, 4.609], [-1.594, 0.64, 4.606], [-7.979, 2.597, 4.594], [-7.971, 0.641, 4.599], [-4.777, 2.596, 4.589], [-4.779, 0.643, 4.59], [-4.769, 5.191, 6.421], [-7.979, 5.193, 6.439], [-1.582, 5.195, 6.448], [-4.767, 3.242, 6.42], [-8.001, 3.239, 6.427], [-1.601, 3.239, 6.453], [-6.384, 2.604, 7.291], [-6.358, 0.657, 7.321], [-3.191, 0.639, 7.362], [-3.193, 2.594, 7.372], [-9.558, 0.64, 7.376], [-0.014, 2.596, 7.396], [-6.413, 3.274, 9.074], [-6.364, 5.225, 9.141], [-3.104, 5.201, 9.191], [-3.203, 3.237, 9.219], [-0.007, 5.201, 9.233], [-0.049, 3.242, 9.245], [-7.927, 0.634, 10.06], [-4.856, 2.935, 10.164], [-1.58, 0.659, 10.125], [-7.941, 2.706, 10.192], [-4.706, 0.428, 10.226], [-1.649, 2.619, 10.235], [-7.78, 0.364, 11.504], [-4.824, 4.77, 11.552], [-4.836, 1.293, 11.581], [-1.882, 0.401, 12.208], [-6.255, 0.422, 12.432], [-6.237, 3.041, 12.473], [-2.242, 3.006, 12.497], [-9.385, 3.011, 12.583], [-3.715, 3.979, 12.686], [-3.762, 2.116, 12.7], [-8.909, 0.235, 12.756], [-1.559, 2.072, 13.974], [-9.526, 1.249, 14.024], [-6.245, 4.747, 14.073], [-3.195, 4.806, 14.192], [-4.728, 3.887, 14.176], [-0.028, 4.724, 14.147], [-3.169, 1.303, 14.205], [-7.877, 2.211, 14.239], [-6.288, 1.314, 14.145], [-7.876, 3.927, 14.236], [-1.587, 3.816, 14.245], [-4.737, 2.138, 14.235], [-7.24, 4.834, 15.585], [-2.351, 2.328, 15.526], [-8.905, 0.411, 15.597], [-4.099, 2.996, 15.61], [-7.391, 1.388, 15.675], [-2.642, 4.029, 15.671], [-4.796, 0.396, 16.106], [-9.302, 3.005, 16.106], [-6.603, 3.964, 16.919], [-1.773, 1.42, 16.882], [-5.114, 3.019, 16.977], [-0.333, 0.395, 16.978], [-6.85, 2.231, 17.06], [-2.138, 4.912, 17.037], [-7.727, 3.673, 18.221], [-2.944, 1.076, 18.153], [-4.489, 1.948, 18.242], [-9.274, 4.548, 18.254], [-6.098, 4.71, 18.402], [-1.314, 2.142, 18.383], [-6.099, 1.216, 18.423], [-1.318, 3.845, 18.381], [-7.71, 1.94, 18.575], [-2.93, 4.557, 18.56], [-4.474, 3.669, 18.616], [-9.263, 1.078, 18.617], [-5.305, 2.272, 19.773], [-0.546, 4.885, 19.756], [-7.101, 2.996, 19.852], [-2.323, 0.428, 19.827], [-5.62, 3.986, 19.9], [-0.86, 1.413, 19.883], [-2.784, 3.022, 20.673], [-7.566, 0.39, 20.684], [-4.791, 1.443, 21.181], [-0.052, 4.019, 21.143], [-3.327, 0.407, 21.216], [-8.121, 2.992, 21.225], [-5.02, 4.869, 21.233], [-0.283, 2.293, 21.232]]}}], "notes_on_the_results": {"notes": ["the search could add or remove atoms at the chemical potentials given, as if from a reservoir, and the interface energy includes what that gained; had the two crystals been their only source, with pure elements left over, the same cells would give 2.58 J/m², or less if those elements reacted in turn"]}, "run_times": ["structure search with the learned potential PET-MAD (180 atoms): 1,093 s on 16 vCPUs (AMD EPYC).", "r²SCAN relaxation in our DFT code (180 atoms): 555 s on 16 vCPUs (AMD EPYC).", "r²SCAN single point in our DFT code (180 atoms): 860 s on 16 vCPUs (AMD EPYC)."]}